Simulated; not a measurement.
{"formula": "Ag2Zn(SCN)4", "space_group": "C2/c", "property": "elastic stiffness", "method": {"name": "r²SCAN, from the stresses under strains of about 1% with the atoms relaxed, at 0 K", "program": "dft", "known_error": "In our tests of r²SCAN on semiconductors and insulators without moments, the bulk modulus was typically 6% from the measured one (167 crystals), and the shear modulus 4%, mostly too high (57)."}, "notes": ["The constants are the independent ones, in Voigt's notation, with x along a and y in the plane of a and b.", "The first three moduli are a polycrystal's, as Hill's means of Reuss's and Voigt's bounds, and they give the sound speeds and the Debye temperature. The hydrostatic bulk modulus is a single crystal's, in the limit of zero pressure. The minimum conductivity is Cahill's estimate of what vibrations alone would carry in the same solid fully disordered, at high temperature, and isn't the crystal's.", "An elastically stable crystal can still have unstable vibrations.", "The remaining notes are on the crystal's structure and ground state.", "r²SCAN puts Cu's and Ag's filled d levels too high, so such a compound's gap is typically 0.6 to 1.1 eV too narrow, and can close."], "caution": "Some of these results are doubtful; see the notes after them.", "structure": {"cell": {"a": 19.701, "b": 7.784, "c": 7.963, "beta": 96.39}, "sites": [["Ag", "8f", 0.2038, 0.0964, 0.2623], ["Zn", "4e", 0, 0.6658, 0.25], ["C", "8f", 0.082, 0.0637, 0.9613], ["C", "8f", 0.1272, 0.4673, 0.1627], ["N", "8f", 0.0447, 0.8245, 0.4173], ["N", "8f", 0.0743, 0.477, 0.6869], ["S", "8f", 0.134, 0.0926, 0.5256], ["S", "8f", 0.201, 0.391, 0.1201]], "relaxed_in": "r²SCAN", "starting_structure": "a measured one from the Crystallography Open Database"}, "values": {"bulk_modulus_GPa": 12.7, "shear_modulus_GPa": 6.5, "young_modulus_GPa": 16.7, "poisson_ratio": 0.28, "elastically_stable": true, "elastic_constants_GPa": {"C11": 43.1, "C12": 17.1, "C13": 7.8, "C22": 21.3, "C23": 5.6, "C33": 11.9, "C44": 4.0, "C55": 6.2, "C66": 10.5, "C15": -1.4, "C25": -1.5, "C35": -0.4, "C46": 0.0}, "density_g_per_cm3": 2.81, "hydrostatic_bulk_modulus_GPa": 10.1, "bulk_modulus_bounds_GPa": [10.1, 15.3], "shear_modulus_bounds_GPa": [5.8, 7.2], "universal_anisotropy_index": 1.7, "bulk_over_shear_modulus": 1.94, "young_moduli_along_x_y_z_GPa": [28.3, 13.8, 10.1], "linear_compressibilities_along_x_y_z_per_TPa": [-1.21, 30.0, 71.1], "longitudinal_sound_speed_km_per_s": 2.76, "transverse_sound_speed_km_per_s": 1.52, "mean_sound_speed_km_per_s": 1.7, "debye_temperature_K": 185, "minimum_lattice_thermal_conductivity_W_per_m_K": 0.43}, "ground_state": {"method": "r²SCAN", "program": "dft", "energy_above_hull_meV_per_atom": 253, "magnetic_order": "none"}, "notes_on_the_results": {"notes": ["The crystal is so anisotropic that its polycrystal's bulk modulus, and what follows from that, is only a rough guide."]}, "run_times": {"this_property": ["r²SCAN relaxation in a fixed cell for the elastic constants, 9 runs (30 atoms, 36 k-points): from 22 s (4 steps) to 40 s (6 steps) on 16 vCPUs (AMD EPYC), summing to 4.7 min."]}}